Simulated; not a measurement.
{"formula": "BaMn2(PO4)2", "space_group": "R-3", "property": "Bader charges", "method": {"name": "r²SCAN+U (U = 1.7 eV on Mn), with Bader's analysis of the density", "program": "our DFT code", "known_error": "In our tests on over 100 crystals, our DFT code's and VASP's mean charges of an element differed by 0.01 e in the median, and by about 0.3 e at most, in perchlorates, where our DFT code's match a calculation with all the electrons."}, "notes": ["A Bader charge is not an oxidation state: in a salt it's usually smaller, and in an alloy it also counts how the atoms share the space.", "Our own script averages the atoms' charges, and gives any maximum of the density on a bond between two like atoms of a non-metal or metalloid to those atoms.", "The remaining notes are on the crystal's structure and ground state.", "In our tests on oxides of divalent Mn or Ni, the gap in r²SCAN with a U was mostly too narrow, by up to 1.8 eV.", "r²SCAN+U can choose the wrong magnetic order, or give one to a crystal that really has none."], "values": {"mean_charges_e": {"Ba": 1.71, "Mn": 1.57, "P": 3.85, "O": -1.57}, "mean_basin_volumes_Å3": {"Ba": 24.3, "Mn": 9.6, "P": 2.8, "O": 14.5}}, "structure": {"cell": {"a": 4.981, "c": 22.998}, "sites": [["Ba", "3a", 0, 0, 0], ["Mn", "6c", 0, 0, 0.1739], ["P", "6c", 0, 0, 0.4222], ["O", "6c", 0, 0, 0.3565], ["O", "18f", 0.0207, 0.3045, 0.555]], "relaxed_in": "r²SCAN+U (U = 1.7 eV on Mn)", "starting_structure": "a calculated one, made by putting other elements into a structure from the Materials Project or the Crystallography Open Database and relaxing it with the learned potential PET-OMat"}, "ground_state": {"method": "r²SCAN+U", "program": "our DFT code", "energy_above_hull_meV_per_atom": 0, "magnetic_order": "antiferromagnetic"}, "run_times": {"this_property": ["Our DFT code, r²SCAN+U single point with Bader charges (13 atoms, 256 k-points, spin-polarised): 23 s on 16 vCPUs (AMD EPYC)."]}}